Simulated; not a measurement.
{"formula": "Mg2Si2As3P", "space_group": "C2", "property": "band gap's change with temperature", "method": {"name": "the non-adiabatic theory of Allen, Heine and Cardona, with r²SCAN's electrons and harmonic phonons from displaced atoms in a supercell", "program": "VASP 6.6.1, with our DFT code for the Born charges, the electronic permittivity and the expansion's effect on the gap; UPET 0.3.1 for the learned potentials; phonopy 4.13.0 to test the phonons; and our own scripts for the force constants, the longest polar waves, Fröhlich's estimate and the expansion", "known_error": "In our tests on tetrahedral group IV, III–V and II–VI semiconductors, 12 slopes near 300 K were typically 12% off measurement, mostly too gentle, and 15 zero-point shifts 40% off (most against the values in Miglio et al., arXiv:2011.12765), mostly too large in size, but other crystals may err far more: in LiH the method missed nearly all of the gap's measured fall from 0 to 300 K."}, "notes": ["Each shift, and each change of the cell, is from the static crystal, whose atoms are at rest. A band edge's shift is positive upward in energy. The edges' wave vectors are the ground state's, and a real or warm crystal may order its valleys otherwise. Excitons, spin–orbit coupling and the phonons' anharmonicity are left out.", "The thermal expansion is by the quasi-harmonic approximation to first order, in the learned potential PET-OMAD, on a structure that the potential relaxed and DFT didn't. Its strains are put on the cell that is given, and DFT gives their effect on the gap.", "The phonons were calculated in one supercell, of 64 atoms and with one wave vector for its electrons, and interpolated to a mesh of 20×20×20, with a correction for longer polar waves.", "The interpolation has the atoms' dipoles but not their quadrupoles, which overstates the piezoelectric coupling to sound, and can steepen the gap's fall by a few hundredths of a meV/K.", "Fröhlich's binding, αħω, is what the field of the polar phonons alone would give a carrier at its band edge, and is only for comparison. Its mass is the square of the mean of √m over directions and over the edge's bands, a polar phonon's energy from the edge.", "The remaining notes are on the crystal's structure and ground state.", "The gap in r²SCAN is typically 20 to 30% too narrow, by our tests."], "caution": "Some of these results are doubtful; see the notes after them.", "structure": {"cell": {"a": 12.021, "b": 5.885, "c": 5.848, "beta": 118.53}, "sites": [["Mg", "4c", 0.1212, 0, 0.8647], ["Si", "4c", 0.123, 0.4879, 0.3784], ["As", "2a", 0, 0.7034, 0], ["As", "4c", 0.2501, 0.7409, 0.7149], ["P", "2b", 0, 0.2853, 0.5]], "relaxed_in": "r²SCAN", "starting_structure": "a calculated one from the Open Quantum Materials Database"}, "values": {"slope_at_300_K_meV_per_K": null, "zero_point_shift_meV": null, "shift_at_300_K_meV": null, "change_from_0_to_300_K_meV": null, "band_gap_at_300_K_in_r²SCAN_eV": null, "by_vibrations_at_a_fixed_lattice": {"slope_at_300_K_meV_per_K": -0.31, "zero_point_shift_meV": -69, "shift_at_300_K_meV": -128}, "valence_edge_at_a_fixed_lattice": {"at": "Γ", "slope_at_300_K_meV_per_K": 0.18, "zero_point_shift_meV": 37, "shift_at_300_K_meV": 74}, "conduction_edge_at_a_fixed_lattice": {"at": "Γ", "slope_at_300_K_meV_per_K": -0.12, "zero_point_shift_meV": -32, "shift_at_300_K_meV": -55}, "frohlich_coupling": {"hole": 0.25, "electron": 0.25}, "frohlich_binding_meV": {"hole": 12, "electron": 12}, "frohlich_mass_m_e": {"hole": 0.36, "electron": 0.35}, "mean_electronic_permittivity": 8.5, "mean_static_permittivity": 10.7, "mean_polar_phonon_meV": 47, "mean_phonon_meV": 30, "rms_displacement_along_one_axis_pm": {"Mg": {"0 K": 6.0, "300 K": 11.2}, "Si": {"0 K": 4.9, "300 K": 8.7}, "P": {"0 K": 5.1, "300 K": 9.1}, "As": {"0 K": 4.3, "300 K": 9.2}}}, "ground_state": {"method": "r²SCAN", "program": "our DFT code", "energy_above_hull_meV_per_atom": 2, "band_gap_eV": 1.53, "magnetic_order": "none"}, "notes_on_the_results": {"notes": ["The expansion changes the volume by +0.56% at 0 K and +0.80% at 300 K, by which temperature it has changed a by +2.30%, b by −1.28% and c by −1.22%.", "That would move the gap by +35 meV at 0 K and +218 meV at 300 K, with a slope of +0.530 meV/K.", "A second learned potential, PET-MAD, gives its own expansion, likewise of a structure that it relaxed, which moves the gap by +6 meV at 0 K and +6 meV at 300 K, with a slope of +0.006 meV/K.", "The two potentials differ too much for either to be trusted.", "With that expansion the gap's shifts at 0 and 300 K would be −34 and +90 meV, with a slope of +0.224 meV/K. Those totals are too unsure to be among the values, and the shifts at a fixed lattice aren't those of a real crystal.", "Halving that mesh moves the shifts at 0 and 300 K by 3 and 1 meV, and the slope by 0.01 meV/K.", "In VASP's runs for the vibrations, the gap between the wave vectors of the ground state's edges is 1.52 eV before any shift."]}, "run_times": {"this_property": ["Our DFT code, r²SCAN single point, 8 runs (8 atoms): from 10 s (75 k-points) to 19 s (216 k-points) on 4 vCPUs (AMD EPYC), summing to 2.2 min.", "Our DFT code, r²SCAN DFPT permittivity and Born charges with their ground state (8 atoms, 75 k-points, further k-points of its own for the field's response): 29 s on 16 vCPUs (AMD EPYC).", "The learned potential PET-OMAD, relaxation, and quasi-harmonic phonons in supercells (8-atom unit cell): 73 s on 4 vCPUs (Intel Xeon).", "Our DFT code, r²SCAN single point with band energies, 9 runs (8 atoms): from 7 s (60 k-points, bands at 10 k-points) to 20 s (60 k-points, bands at 64 k-points) on 4 vCPUs (AMD EPYC), summing to 2.4 min.", "The learned potential PET-MAD, relaxation, and quasi-harmonic phonons in supercells (8-atom unit cell): 84 s on 4 vCPUs (Intel Xeon)."]}}